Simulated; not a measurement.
{"formula": "Y5Ru2Sn", "space_group": "I4/mcm", "property": "magnetic ground state among collinear orders", "method": {"name": "r²SCAN", "program": "dft", "known_error": "On metals with no moment on V to Ni or in an f shell in our tests, it told rightly whether a magnet has a net moment or is an antiferromagnet in 4 of 7, gave moments to 7 of 18 that have no magnetic order, and made weak magnets' moments several times too large. Its competing phases and elements may have used any of our builds. Put on one zero, their energies agreed within 0.13 meV per atom in nine of ten, but about one magnetic run in fifty ended in another state."}, "notes": ["The moments are spins alone, and a site's is that within a sphere whose radius is about 0.4 of its atom's shortest bond.", "A label such as Y2 counts that element's sites, in the structure's order.", "The values with spin–orbit coupling rest on a further run, with no atom moved and the spins started along c. All the others leave it out.", "The polarisation is averaged over about 0.1 eV."], "caution": "Some of these results are doubtful; see the notes after them.", "values": {"magnetic_order": "ferromagnetic", "kind_of_order_is_decided_in_this_method": false, "net_moment_μB_per_formula_unit": 0.75, "magnetisation_T": 0.043, "site_moments_μB": {"Y2": 0.05}, "spin_polarisation_at_fermi_level_percent": 5, "with_spin_orbit": {"net_spin_moment_μB_per_formula_unit": 0.65}, "without_it_on_the_same_k_points": {"net_spin_moment_μB_per_formula_unit": 0.67}, "list_of_orders": [{"order": "parallel spins", "energy_meV_per_magnetic_atom": -2.0}, {"order": "no moments", "energy_meV_per_magnetic_atom": 0}]}, "structure": {"cell": {"a": 7.693, "c": 13.709}, "sites": [["Y", "4c", 0, 0, 0], ["Y", "16l", 0.1601, 0.6601, 0.1336], ["Ru", "8h", 0.3611, 0.8611, 0], ["Sn", "4a", 0, 0, 0.25]], "relaxed_in": "r²SCAN", "starting_structure": "a calculated one from the Alexandria database"}, "ground_state": {"method": "r²SCAN", "program": "dft", "energy_above_hull_meV_per_atom": 22}, "notes_on_the_results": {"notes": ["By their coarse meshes of k-points, the list's energies can be several meV off.", "The magnetic order is undecided, since the lowest states are too close to rank with confidence. One of them has a net moment of 0.4 μB per formula unit, and the values are for another. DFT often gives a metal weak moments that the real one lacks, so this one's may not be real.", "This is the lowest state found from eight collinear starts. The list's distances and energies, per magnetic atom, are from rougher runs with fewer k-points, on the structure relaxed from parallel spins. With the full k-points, and relaxed only where that promised a gain, the best other state lies 2.7 meV per magnetic atom higher. The atoms that count as magnetic here are 4/5 of the Y and all of the Ru."]}}